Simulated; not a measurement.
{"formula": "Cs2ZnPdF6", "space_group": "Fm-3m", "property": "magnetic ground state among collinear orders", "method": {"name": "r²SCAN", "program": "dft", "known_error": "On insulators without a U in our tests, it told rightly whether a magnet has a net moment or is an antiferromagnet in 124 of 135, missed measured ordered moments by 0.4 μB on average, and gave an order to 9 of 22 that really have none. Its competing phases and elements may have used any of our builds. Put on one zero, their energies agreed within 0.13 meV per atom in nine of ten, but about one magnetic run in fifty ended in another state."}, "notes": ["The moments are spins alone, and a site's is that within a sphere whose radius is about 0.4 of its atom's shortest bond."], "caution": "Some of these results are doubtful; see the notes after them.", "values": {"magnetic_order": "antiferromagnetic", "kind_of_order_is_decided_in_this_method": true, "net_moment_μB_per_formula_unit": 0.0, "site_moments_μB": {"Pd": [1.42, -1.42], "F": [0.06, -0.06]}, "list_of_orders": [{"order": "the ground state's order (spins opposed in 2/3 of the Pd–Pd pairs at 6.08 Å)", "energy_meV_per_magnetic_atom": -19.6}, {"order": "spins opposed in half of the Pd–Pd pairs at 6.08 Å", "energy_meV_per_magnetic_atom": -14.6}, {"order": "parallel spins", "energy_meV_per_magnetic_atom": 0}, {"order": "no moments", "energy_meV_per_magnetic_atom": 908}]}, "structure": {"cell": {"a": 8.594}, "sites": [["Cs", "8c", 0.25, 0.25, 0.25], ["Zn", "4a", 0, 0, 0], ["Pd", "4b", 0.5, 0.5, 0.5], ["F", "24e", 0.2406, 0, 0]], "relaxed_in": "r²SCAN", "starting_structure": "a calculated one from the Alexandria database"}, "ground_state": {"method": "r²SCAN", "program": "dft", "energy_above_hull_meV_per_atom": 28}, "notes_on_the_results": {"notes": ["By their coarse meshes of k-points, the list's energies can be several meV off.", "Spins are opposed in 2/3 of the Pd–Pd pairs at 6.08 Å and in none at 8.59 Å. The spins form alternating (100) layers, 4.3 Å apart. With its spins parallel, the net moment is 2.00 μB per formula unit, which counts the spin outside the spheres too.", "This is the lowest state found from four collinear starts. The list's distances and energies, per Pd, are from rougher runs with fewer k-points, on the structure relaxed from parallel spins. With the full k-points, and relaxed only where that promised a gain, this state lies 19.5 meV per Pd below parallel spins. Relaxing this order promised next to no gain, so its structure is the one to which the parallel start relaxed. In the list, the state at +908 is a metal.", "Without a U, the gap in r²SCAN of a compound with moments on an open d shell can be several times too narrow."]}}